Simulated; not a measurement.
{"material": "amorphous SiO₂/largely crystalline HfO₂ with an oxide layer of 75% Mo and 25% Sc", "family": "dipole layers between amorphous silica and largely crystalline hafnia", "design": {"dopant": "Sc", "codopant": "Mo", "share": 75}, "added_cations_1e14_per_cm2": {"Mo": 5.44, "Sc": 1.81}, "method": "Learned potentials made this structure. NEP89 quenched the two films, and PET-MAD relaxed them, and then, with every mass set to 25 u, melted the middle of the stack at 5000 K, held it at 3200 K for 4.5 ps, cooled it to 1400 K in 9 ps and then to 100 K, and relaxed it. r²SCAN at 500 eV (PAW, Γ point, dipole correction) then relaxed it for up to 12 steps, towards 0.12 eV/Å. Atoms tagged 0 stayed where the potentials put them, and those tagged 2 moved as one body. The undoped stacks' and crystalline oxides' values were calculated beforehand in the DFT code, with the same PAW files. A threshold shift is the vacuum step of a blank, which is the same stack with a layer of HfO₂, less this stack's.", "check_against_measurements": "This method missed its check: for six elements, differences between mean shifts were 0.32 V off, where 0.25 was allowed and predicting no change gives 0.44. That supports a large change's direction, and not its size. The other quantities are unchecked. No measured shift was compared for Mo. Measured with Sc alone, in other stacks: −0.05 V for a whole film of its oxide, with fixed charge taken out (Adachi et al., ECS Transactions 11(4), 157, 2007).", "limits": "There is no silicon channel, gate metal or fixed charge, and the layer was put at the interface by hand. The potentials have no explicit long-range electrostatics. PET-MAD's energies favour large dipoles more than r²SCAN's do, so it probably exaggerates differences between layers. The slab's free faces can set its gap. The melt's height is fixed by an assumed volume for each oxide, which the added thickness mostly repeats.", "note": "This is one small glass. Its step scatters from glass to glass by 0.6 to 1.2 V, depending on the layer, so only the mean of many is a prediction. A state's shares are as the DFT code divides it among the atoms, and another division would give other shares.", "zero_of_the_shifts": "The blank only adds HfO₂ to HfO₂, which should shift nothing, yet its vacuum step lies 0.26 ± 0.05 V from that of the stack with no layer, for an unknown cause. So the zero of these shifts is unsure by about that much, and those from the blank were mostly more negative than the measured ones. This layer's mean shift is negative from the blank and positive from the stack with no layer, so the calculation doesn't show which way it moves a threshold.", "threshold_shift_of_all_cells_V": {"mean": -0.142, "standard_error": 0.07, "cells": 127, "mean_from_the_stack_with_no_layer": 0.121}, "r2SCAN": {"vacuum_step_hafnia_less_silica_eV": -1.622, "slab_gap_eV": 3.023, "highest_filled_state_shares": {"O": 0.95, "Si": 0.0, "Hf": 0.04, "Mo": 0.0, "Sc": 0.0}, "lowest_empty_state_shares": {"O": 0.36, "Si": 0.0, "Hf": 0.03, "Mo": 0.58, "Sc": 0.03}, "threshold_shift_V": 0.208, "largest_force_left_eV_per_angstrom": 0.1, "dopants": {"Mo": {"effective_coordination_number": 3.68, "oxygen_bond_angstrom": 1.769, "share_of_its_oxygens_on_Si": 0.16, "share_of_its_oxygens_on_Hf": 0.44}, "Sc": {"effective_coordination_number": 6.22, "oxygen_bond_angstrom": 2.134, "share_of_its_oxygens_on_Si": 0.0, "share_of_its_oxygens_on_Hf": 0.77}}, "Si_O_Si_bridges": 46, "oxygens_on_one_Si": 4, "O_O_bonds": 0}, "structure_from_the_learned_potentials": {"cell_angstrom": [10.5, 10.5, 30.0], "elements": "O O O O O Si Si O Si Si Si O Si Si O O O Si O Si Si O O Si Si Si O O O O O Si O O O O O O O O Si O O O Si O O O O O O O O Si O O O Si Si O Si Si Si O Si O Si O O O O O Hf O O O Hf O Hf O O O O O O O Hf O O O Hf Hf O O O O Hf O O O O O O Hf Hf O Hf O Hf O O Hf O O Hf Hf O O Hf O Hf O Hf O Hf O Hf O O Hf O Hf O O Hf O O O O O O O Hf Hf O Mo O O O O Sc O O Mo O Mo O O O O O Mo O O Sc O Mo O O O Mo O O", "tags": "10101100000011110010110100110001001100111010000101011100101101001011011021122222121211221221222121211111111222211122211221121112221212122121121111111111111111111111111111111", "positions_angstrom": [[10.359, 10.194, 9.729], [6.463, 9.793, 5.131], [8.496, 5.88, 12.152], [7.145, 3.904, 5.512], [3.39, 4.443, 12.314], [9.455, 0.784, 8.938], [5.062, 9.721, 5.969], [4.737, 3.018, 6.055], [2.286, 0.317, 6.048], [1.471, 7.931, 7.317], [6.609, 5.971, 8.404], [3.157, 4.156, 7.785], [2.307, 5.511, 11.699], [9.686, 4.865, 11.703], [1.372, 8.232, 8.915], [4.549, 5.374, 17.168], [5.326, 6.929, 8.029], [5.747, 4.28, 6.246], [2.744, 6.943, 12.265], [3.699, 2.698, 7.244], [1.382, 9.597, 9.809], [6.675, 6.495, 17.965], [3.79, 0.089, 5.412], [4.93, 4.244, 12.812], [8.681, 3.822, 6.08], [6.807, 9.943, 8.398], [2.501, 0.178, 9.291], [4.377, 8.883, 11.694], [4.597, 8.189, 5.859], [6.177, 4.528, 7.797], [0.676, 4.201, 8.424], [3.416, 1.488, 9.622], [8.748, 3.639, 7.699], [8.982, 10.395, 5.192], [0.72, 5.289, 12.032], [6.826, 5.987, 10.0], [1.889, 9.407, 6.76], [8.011, 6.479, 7.683], [9.78, 2.208, 9.62], [7.828, 0.591, 8.987], [2.16, 4.156, 9.06], [4.516, 2.015, 8.463], [4.996, 2.652, 17.209], [9.978, 0.842, 7.408], [9.97, 1.032, 5.792], [5.452, 10.163, 7.508], [8.366, 7.775, 5.369], [2.398, 2.746, 9.844], [2.732, 6.909, 7.065], [1.758, 9.179, 11.32], [0.962, 0.732, 5.184], [2.676, 9.149, 13.811], [4.243, 1.155, 10.937], [2.893, 8.554, 12.299], [9.45, 2.54, 5.432], [2.49, 1.681, 6.922], [6.814, 7.894, 11.874], [7.912, 9.303, 5.71], [5.938, 9.146, 11.322], [6.334, 0.107, 11.977], [9.066, 6.73, 6.424], [7.02, 6.31, 11.585], [4.341, 6.862, 6.72], [4.889, 5.607, 5.815], [5.233, 1.291, 12.195], [9.337, 5.275, 5.742], [9.75, 3.673, 8.955], [4.444, 0.97, 13.584], [0.046, 7.358, 6.754], [2.433, 5.38, 10.076], [9.366, 4.695, 10.132], [7.828, 9.237, 7.344], [9.616, 9.373, 23.329], [1.323, 7.477, 19.187], [3.929, 4.054, 19.309], [0.229, 0.623, 23.05], [6.948, 7.622, 24.42], [5.796, 2.373, 24.859], [4.357, 2.371, 23.34], [2.988, 9.364, 24.802], [9.34, 9.386, 21.209], [0.544, 5.873, 24.865], [4.086, 2.315, 21.181], [5.797, 5.876, 24.859], [0.766, 9.169, 17.133], [9.31, 2.331, 21.185], [6.948, 4.123, 24.425], [2.987, 5.868, 24.813], [4.117, 9.391, 21.173], [0.23, 4.121, 23.053], [9.614, 2.373, 23.332], [2.729, 7.595, 20.697], [2.951, 0.621, 22.854], [5.477, 4.121, 23.044], [2.988, 2.363, 24.818], [4.339, 7.664, 19.242], [9.615, 5.873, 23.328], [4.065, 0.569, 19.199], [0.545, 2.37, 24.869], [6.543, 0.699, 19.062], [6.789, 6.082, 20.644], [1.552, 5.898, 21.076], [9.223, 7.783, 19.166], [5.25, 2.394, 19.48], [0.098, 5.906, 19.515], [6.434, 4.068, 19.175], [0.408, 0.702, 16.775], [5.478, 7.619, 23.034], [4.359, 5.869, 23.339], [2.954, 7.609, 22.854], [8.235, 2.377, 24.797], [8.037, 7.713, 20.828], [10.4, 2.537, 17.427], [4.082, 5.858, 21.13], [1.696, 7.618, 24.439], [1.695, 4.118, 24.445], [8.204, 4.123, 22.84], [1.146, 4.191, 19.272], [5.172, 5.719, 19.321], [8.204, 0.627, 22.84], [6.945, 0.624, 24.423], [9.321, 5.916, 21.143], [2.681, 0.61, 20.692], [8.236, 9.374, 24.79], [2.588, 4.135, 20.782], [1.554, 2.307, 20.928], [8.005, 0.623, 20.723], [2.952, 4.111, 22.861], [0.546, 9.371, 24.866], [4.361, 9.369, 23.331], [6.778, 2.338, 20.929], [1.697, 0.619, 24.441], [2.623, 2.713, 14.806], [0.232, 7.624, 23.045], [7.801, 4.137, 20.727], [5.797, 9.373, 24.853], [8.236, 5.877, 24.792], [1.62, 9.388, 20.825], [8.206, 7.621, 22.838], [6.771, 9.313, 20.836], [6.992, 4.451, 16.297], [5.475, 0.623, 23.038], [0.069, 2.372, 19.5], [5.3, 9.457, 19.466], [9.412, 5.945, 17.575], [5.294, 4.098, 16.249], [9.423, 4.015, 15.217], [1.036, 7.281, 15.058], [1.75, 1.258, 12.708], [6.251, 9.192, 9.723], [0.248, 9.32, 19.352], [5.876, 5.474, 12.377], [7.778, 2.015, 14.223], [7.495, 0.4, 17.269], [3.289, 7.948, 16.464], [1.928, 8.57, 15.687], [10.47, 1.453, 14.802], [5.631, 2.868, 12.271], [9.138, 4.019, 19.262], [4.877, 4.172, 14.448], [7.168, 8.994, 18.134], [8.11, 7.343, 17.469], [1.259, 0.709, 18.863], [7.751, 2.155, 17.287], [8.848, 3.913, 17.206], [2.081, 0.204, 15.687], [9.332, 2.664, 14.117], [6.255, 0.168, 16.159], [8.096, 7.673, 15.824], [9.539, 3.396, 12.424], [2.67, 1.163, 14.122], [9.263, 0.587, 19.168], [9.052, 10.397, 16.496]]}, "structure_after_r2SCAN": {"cell_angstrom": [10.5, 10.5, 30.0], "elements": "O O O O O Si Si O Si Si Si O Si Si O O O Si O Si Si O O Si Si Si O O O O O Si O O O O O O O O Si O O O Si O O O O O O O O Si O O O Si Si O Si Si Si O Si O Si O O O O O Hf O O O Hf O Hf O O O O O O O Hf O O O Hf Hf O O O O Hf O O O O O O Hf Hf O Hf O Hf O O Hf O O Hf Hf O O Hf O Hf O Hf O Hf O Hf O O Hf O Hf O O Hf O O O O O O O Hf Hf O Mo O O O O Sc O O Mo O Mo O O O O O Mo O O Sc O Mo O O O Mo O O", "tags": "10101100000011110010110100110001001100111010000101011100101101001011011021122222121211221221222121211111111222211122211221121112221212122121121111111111111111111111111111111", "positions_angstrom": [[10.328, 10.189, 9.724], [6.463, 9.793, 5.131], [8.472, 5.889, 12.139], [7.145, 3.904, 5.512], [3.355, 4.437, 12.235], [9.443, 0.793, 8.934], [5.062, 9.721, 5.969], [4.737, 3.018, 6.055], [2.286, 0.317, 6.048], [1.471, 7.931, 7.317], [6.609, 5.971, 8.404], [3.157, 4.156, 7.785], [2.268, 5.518, 11.663], [9.649, 4.874, 11.666], [1.356, 8.237, 8.906], [4.423, 5.322, 17.045], [5.326, 6.929, 8.029], [5.747, 4.28, 6.246], [2.699, 6.939, 12.256], [3.699, 2.698, 7.244], [1.352, 9.604, 9.79], [6.547, 6.457, 17.818], [3.79, 0.089, 5.412], [4.884, 4.227, 12.736], [8.681, 3.822, 6.08], [6.807, 9.943, 8.398], [2.459, 0.192, 9.265], [4.345, 8.858, 11.656], [4.597, 8.189, 5.859], [6.177, 4.528, 7.797], [0.676, 4.201, 8.424], [3.394, 1.485, 9.606], [8.748, 3.639, 7.699], [8.982, 10.395, 5.192], [0.686, 5.278, 12.002], [6.81, 5.988, 9.999], [1.889, 9.407, 6.76], [8.011, 6.479, 7.683], [9.778, 2.216, 9.617], [7.816, 0.606, 8.973], [2.158, 4.164, 9.051], [4.516, 2.015, 8.463], [4.884, 2.59, 17.09], [9.978, 0.842, 7.408], [9.97, 1.032, 5.792], [5.452, 10.163, 7.508], [8.366, 7.775, 5.369], [2.405, 2.762, 9.844], [2.732, 6.909, 7.065], [1.731, 9.172, 11.292], [0.962, 0.732, 5.184], [2.635, 9.166, 13.755], [4.21, 1.103, 10.912], [2.863, 8.546, 12.26], [9.45, 2.54, 5.432], [2.49, 1.681, 6.922], [6.779, 7.888, 11.88], [7.912, 9.303, 5.71], [5.91, 9.139, 11.319], [6.281, 0.094, 12.0], [9.066, 6.73, 6.424], [6.992, 6.31, 11.583], [4.341, 6.862, 6.72], [4.889, 5.607, 5.815], [5.18, 1.283, 12.176], [9.337, 5.275, 5.742], [9.748, 3.678, 8.948], [4.338, 1.02, 13.547], [0.046, 7.358, 6.754], [2.402, 5.411, 10.043], [9.345, 4.724, 10.094], [7.828, 9.237, 7.344], [9.483, 9.331, 23.189], [1.206, 7.444, 19.058], [3.812, 4.009, 19.18], [0.096, 0.581, 22.91], [6.815, 7.581, 24.28], [5.663, 2.331, 24.719], [4.224, 2.329, 23.2], [2.855, 9.322, 24.662], [9.219, 9.34, 21.07], [0.411, 5.831, 24.725], [3.961, 2.271, 21.039], [5.664, 5.834, 24.719], [0.659, 9.149, 17.017], [9.187, 2.274, 21.047], [6.815, 4.082, 24.285], [2.854, 5.826, 24.673], [3.997, 9.356, 21.028], [0.097, 4.079, 22.913], [9.48, 2.331, 23.192], [2.613, 7.557, 20.559], [2.818, 0.579, 22.714], [5.344, 4.079, 22.903], [2.855, 2.322, 24.678], [4.228, 7.616, 19.114], [9.482, 5.831, 23.188], [3.947, 0.528, 19.058], [0.412, 2.328, 24.729], [6.425, 0.648, 18.938], [6.667, 6.046, 20.507], [1.428, 5.863, 20.936], [9.097, 7.744, 19.028], [5.134, 2.352, 19.34], [-0.02, 5.866, 19.378], [6.315, 4.036, 19.037], [0.257, 0.663, 16.659], [5.345, 7.577, 22.894], [4.226, 5.827, 23.199], [2.821, 7.567, 22.714], [8.102, 2.335, 24.657], [7.91, 7.671, 20.693], [10.276, 2.495, 17.314], [3.955, 5.813, 20.994], [1.563, 7.576, 24.298], [1.562, 4.076, 24.305], [8.071, 4.081, 22.7], [1.025, 4.148, 19.146], [5.049, 5.677, 19.177], [8.071, 0.585, 22.7], [6.812, 0.582, 24.283], [9.201, 5.879, 21.005], [2.555, 0.575, 20.545], [8.102, 9.332, 24.65], [2.467, 4.095, 20.645], [1.43, 2.273, 20.814], [7.88, 0.58, 20.576], [2.819, 4.069, 22.721], [0.412, 9.329, 24.726], [4.228, 9.327, 23.191], [6.658, 2.303, 20.781], [1.564, 0.577, 24.301], [2.423, 2.724, 14.674], [0.099, 7.582, 22.904], [7.675, 4.107, 20.588], [5.664, 9.331, 24.712], [8.103, 5.835, 24.652], [1.501, 9.345, 20.705], [8.073, 7.579, 22.697], [6.648, 9.261, 20.69], [6.878, 4.409, 16.176], [5.342, 0.581, 22.898], [-0.046, 2.336, 19.382], [5.177, 9.416, 19.319], [9.281, 5.905, 17.453], [5.184, 4.043, 16.144], [9.352, 4.001, 15.127], [1.062, 7.246, 14.974], [1.652, 1.22, 12.575], [6.257, 9.199, 9.728], [0.12, 9.277, 19.243], [5.85, 5.461, 12.368], [7.64, 2.061, 14.146], [7.362, 0.349, 17.131], [3.257, 8.016, 16.398], [1.885, 8.583, 15.598], [10.328, 1.411, 14.685], [5.586, 2.861, 12.186], [9.016, 3.976, 19.139], [4.756, 4.096, 14.359], [7.042, 8.954, 17.993], [7.984, 7.308, 17.33], [1.138, 0.669, 18.771], [7.623, 2.106, 17.188], [8.713, 3.863, 17.091], [1.941, 0.207, 15.579], [9.218, 2.656, 14.027], [6.108, 0.121, 16.037], [7.985, 7.634, 15.687], [9.461, 3.395, 12.345], [2.536, 1.168, 14.01], [9.133, 0.527, 19.016], [8.906, 10.364, 16.33]]}, "run_times": ["melt and quench of 2 cells with the learned potential PET-MAD, 64 runs (173 atoms): 3,276 to 6,754 s each on 4 vCPUs (AMD EPYC).", "r²SCAN relaxation, 128 runs (173 atoms): 110 to 1,056 s each on 16 vCPUs (AMD EPYC, Intel Xeon).", "HSE06 single point, 4 runs (173 atoms): 512 to 878 s each on 16 vCPUs (AMD EPYC, Intel Xeon)."]}